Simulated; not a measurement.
{"step": "Al(CH3CH(CH2)CH3)3F* → Al(CH3CH(CH2)CH3)2F* + CH3CH(CH2)CH3*", "abbreviations": {"CH3CH(CH2)CH3": "isobutyl, C4H9"}, "face": "γ-TiAl(110)", "about": "Part of a network of reactions for the thermal atomic layer deposition of TiAl on itself. The slab was cut from the crystal at rev-vdW-DF2's lattice (a = 2.808, c = 4.064 Å), and is 8.4 Å thick, with its lowest 57% of atoms held and Al outermost. Its indices are those of the usual four-atom cell, whose a is √2 times that one. In rev-vdW-DF2 it had the lowest surface energy, by only 1 to 3%, of 8 endings of 5 low-index faces that aren't polar, each in its smallest cell, at chemical potentials midway between those of the film's equilibria with its two neighbouring solids. In rev-vdW-DF2's tests of this slab with Cl, CO and an adatom, a finer k-mesh than the energies' moved an energy of adsorption by up to 0.02 eV (1.3%), a wider cell (where the site was the same) by 0.02 eV (1.4%), and more held layers by 0.09 eV (6.0%), where the percentages are of those energies' mean size. The film is taken to be this form of the crystal, though it may grow in another, or be amorphous. The clean slab has no moment in rev-vdW-DF2, but r²SCAN+rVV10 has a magnetic state that is 5 meV an atom lower, which isn't used.", "method": "Plane-wave PAW DFT in our DFT code. rev-vdW-DF2 made the structures and vibrations, from starts that learned potentials proposed, and r²SCAN+rVV10, optB88-vdW and RPBE are single points on those structures. optB88-vdW is close kin to rev-vdW-DF2, so their agreement shows little, and RPBE has no dispersion, so it binds large fragments too weakly. A star marks what is adsorbed. Each fragment is alone in its cell on a clean face, where a film that grows is crowded and rough. Energies are electronic, with no zero-point energy unless they say so. The slab is Al64Ti48, with its lowest 64 atoms held, in a cell of 1.83 nm² by 27.5 Å, with a dipole correction. Its k-mesh is 2×2 shifted for structures and 2×2 shifted for energies, which are extrapolated from a Gaussian smearing of 0.2 eV. Each energy had a search for lower electronic states. rev-vdW-DF2's also tested for a magnet, and the other methods have spin only where it found one. Wavenumbers are with the slab held still, so by the reduced mass the stretch of a bond to one of its atoms is too low, by up to about half where that atom is much the lighter. Reactants and products are each at their lowest found, and apart, from runs that aren't among those timed here. Atoms count as bonded within 1.22 times the sum of their covalent radii plus 0.1 Å, and hollows of different stacking aren't told apart.", "search": "The learned potential PET-MAD began 18 scans and 40 guesses with the bonds half made, and refined the lowest, which it also tried at 24 other places. Another learned potential climbed from 32 copies of the lowest tops. DFT tried 4 of the lowest paths, and a lower one may exist. Moves between sites and conformers are taken to be faster than the step. One calculator jumped between all these structures, which is the likely cause of any warning on its trajectory's energy.", "known_errors": ["Against 15 barriers of small molecules on Ru, Rh, Ir and NiAl, derived from measurements (three are those of functionals that match molecular beams, one of them RPBE), the mean absolute error was 0.41 eV (46% of the mean size) in rev-vdW-DF2, 0.50 (55%) in r²SCAN+rVV10, 0.35 (39%) in optB88-vdW and 0.16 (18%) in RPBE. On average rev-vdW-DF2 put the 7 from the gas 0.56 eV (77%) too low, the 5 splittings on the surface 0.29 eV (31%) too low and the 3 recombinations 0.28 eV (22%) too high. In rev-vdW-DF2, 29 differences between them of over 0.2 eV (0.87 on average) were 58% off, and 86% had the right sign. So rev-vdW-DF2 missed our pass mark (0.2 eV and 25%, with differences under 50% off and 85% right in sign). RPBE met it. Trends between faces are barely tested. No measured case had a halogen, a precursor or a large ligand, or was on Mo or a silicide.", "In all 26 whole reactions that were checked against tabulated enthalpies (of metal halides, carbonyls and RuO₄), all four methods put the way from the gaseous precursor to the film too far uphill, by a mean 1.6 to 1.9 eV a molecule (47% to 57% of the mean size). Their spread doesn't show this error, and how it's shared among the steps is unknown.", "A random 162 steps were searched again on PET-MAD alone, about three times as hard and from another seed. In rev-vdW-DF2 its top was over 0.1 eV lower (about 14% of a typical barrier) in 24, and that much higher in 11. Only 10 of the lower ones were converged saddles that lead to the products, and those were at most 0.5 eV lower.", "As a test of the program alone, VASP made r²SCAN+rVV10 single points on the same structures for 1099 steps of smaller fragments without spin. Its barriers differed from our DFT code's by a mean 0.004 eV (0.6% of their mean size), and by at most 0.03."], "outcome": "The top is a saddle that was converged on DFT's forces, with a negative curvature along its mode. DFT relaxations from its two sides gave the structures before and after it. Those could stop at 0.05 eV/Å, so either may be a shelf and no true minimum.", "top_above_the_reactants_eV": {"rev-vdW-DF2": 0.73, "r²SCAN+rVV10": 0.89, "optB88-vdW": 0.74, "RPBE": 0.61, "range": "0.28 eV, 38% of their mean size (0.16 eV without RPBE)"}, "reaction_energy_eV": {"rev-vdW-DF2": -0.16, "r²SCAN+rVV10": -0.2, "optB88-vdW": 0.0, "RPBE": -0.18, "range": "0.20 eV, 148% of their mean size (0.20 eV without RPBE)", "signs": "too near zero to tell"}, "rates": {"about": "By transition-state theory, at kT/h over the highest in free energy of the top and the two sides, with no tunnelling, diffusion or count of equivalent paths. Where two fragments meet, a constant is per site, and is to be multiplied by both coverages. The adsorbate's atoms vibrate harmonically on a rigid slab, with imaginary modes and those under 50 cm⁻¹ raised to that, which understates the entropy of what is loosely bound.", "°C": [200, 300, 400], "forward": {"rev-vdW-DF2_zero_point_change_to_the_top_eV": 0.0, "rev-vdW-DF2_prefactor_over_the_top_at_300_°C_per_s": "1.8e+13", "log10_rate_constant_per_s": {"rev-vdW-DF2": [5.5, 6.9, 7.9], "r²SCAN+rVV10": [3.8, 5.5, 6.7], "optB88-vdW": [5.3, 6.7, 7.7], "RPBE": [6.7, 7.9, 8.7], "range": [2.9, 2.4, 2.0], "range_without_RPBE": [1.7, 1.4, 1.2]}}, "backward": {"rev-vdW-DF2_zero_point_change_to_the_top_eV": 0.01, "rev-vdW-DF2_prefactor_over_the_top_at_300_°C_per_s": "1.4e+13", "log10_rate_constant_per_s": {"rev-vdW-DF2": [3.6, 5.3, 6.4], "r²SCAN+rVV10": [1.4, 3.5, 4.9], "optB88-vdW": [5.1, 6.5, 7.5], "RPBE": [4.6, 6.1, 7.1], "range": [3.7, 3.0, 2.6], "range_without_RPBE": [3.7, 3.0, 2.6]}}}, "in_rev-vdW-DF2": {"apart": {"Al(CH3CH(CH2)CH3)3F*": "C to 1 Al; F to 1 Al", "Al(CH3CH(CH2)CH3)2F*": "Al to 3 Al and 1 Ti; C to 1 Al; F to 1 Al", "CH3CH(CH2)CH3*": "C to 1 Al"}, "along_the_path": {"before": {"eV_against_the_top_on_the_structures_mesh": -0.55, "parting_Al1–C28_Å": 2.35, "bonded": "C to 1 Al; F to 1 Al"}, "top": {"eV_against_the_top_on_the_structures_mesh": 0.0, "parting_Al1–C28_Å": 3.09, "bonded": "C to 1 Al"}, "after": {"eV_against_the_top_on_the_structures_mesh": -0.55, "parting_Al1–C28_Å": 3.92, "bonded": "Al to 2 Al; C to 1 Al; F to 1 Al"}}, "at_the_top": {"bonds_to_the_slab_Å": {"C28–Al(s)": [2.06]}, "own_bonds_Å": {"Al1–C2": 1.97, "C2–C5": 1.54, "C5–C7": 1.53, "C5–C11": 1.53, "Al1–C15": 1.96, "C15–C18": 1.54, "C18–C20": 1.53, "C18–C24": 1.53, "C28–C31": 1.54, "C31–C33": 1.53, "C31–C37": 1.53, "Al1–F41": 1.73}, "bader_charge_e": -0.95, "bader_charges_e": {"Al1": 2.28, "C2": -0.69, "C5": 0.08, "C7": 0.01, "C11": 0.02, "C15": -0.7, "C18": 0.09, "C20": 0.02, "C24": 0.01, "C28": -0.64, "C31": 0.09, "C33": 0.02, "C37": 0.02, "F41": -0.94}, "work_function_eV": {"clean": 4.27, "with_it": 4.01}, "largest_move_of_a_slab_atom_Å": 0.35, "wavenumbers_cm-1": "48i 24 32 37 43 50 52 59 68 71 72 81 88 111 118 122 129 176 184 229 230 243 245 250 260 280 314 345 356 360 372 378 386 408 435 510 558 587 648 650 659 694 790 805 815 893 895 896 927 932 933 937 939 942 946 991 1000 1014 1054 1062 1108 1140 1144 1158 1164 1165 1174 1179 1184 1285 1296 1305 1307 1309 1317 1343 1344 1347 1359 1362 1363 1381 1387 1389 1423 1427 1428 1431 1435 1438 1440 1447 1448 1449 1450 1450 2804 2815 2842 2859 2863 2888 2894 2910 2911 2912 2916 2920 2923 2936 2939 2968 2969 2971 2977 2982 2985 2986 2989 2991 2992 2996 2997", "structure_Å": "Al1 0.00 0.00 3.65; C2 0.65 1.70 4.38; H3 1.08 1.50 5.39; H4 -0.24 2.33 4.58; C5 1.68 2.49 3.55; H6 1.32 2.51 2.49; C7 3.04 1.80 3.56; H8 2.99 0.79 3.15; H9 3.78 2.38 2.98; H10 3.43 1.74 4.60; C11 1.79 3.95 4.01; H12 2.51 4.51 3.39; H13 0.82 4.46 3.96; H14 2.14 3.99 5.06; C15 -0.93 -1.44 4.60; H16 -1.66 -1.05 5.33; H17 -0.10 -1.84 5.22; C18 -1.56 -2.60 3.79; H19 -1.02 -2.71 2.83; C20 -1.45 -3.93 4.53; H21 -1.89 -4.76 3.94; H22 -1.98 -3.89 5.50; H23 -0.40 -4.19 4.74; C24 -3.02 -2.30 3.46; H25 -3.48 -3.12 2.89; H26 -3.14 -1.38 2.87; H27 -3.61 -2.17 4.39; C28 -2.27 1.63 2.31; H29 -2.21 0.51 2.36; H30 -1.23 2.03 2.31; C31 -3.06 2.18 3.51; H32 -2.58 1.84 4.45; C33 -3.02 3.71 3.51; H34 -1.99 4.09 3.54; H35 -3.56 4.12 4.38; H36 -3.49 4.12 2.60; C37 -4.49 1.66 3.52; H38 -5.04 1.99 2.62; H39 -5.04 2.03 4.40; H40 -4.52 0.56 3.54; F41 0.91 -0.63 2.32; Al(s) -2.82 1.93 0.35"}}, "notes": ["Whatever has over nine atoms other than H is in a wider cell than the rest. Each energy is taken against its own cell's clean slab."], "run_times": ["a search for a fragment's poses with the learned potential PET-MAD (153 atoms): 2,115 s on 16 vCPUs (AMD EPYC).", "a search for a step's saddles with the learned potential PET-MAD (153 atoms): 3,078 s on 16 vCPUs (AMD EPYC).", "rev-vdW-DF2 search for a saddle and its ends in our DFT code, with the learned potential PET-MAD choosing the steps, 3 runs (153 atoms): 1,307 to 4,476 s each on 16 vCPUs (AMD EPYC, Intel Xeon).", "rev-vdW-DF2 relaxation of a slab in our DFT code (112 atoms): 58 s on 16 vCPUs (AMD EPYC).", "rev-vdW-DF2 single point on a slab in our DFT code, with a search for lower electronic states, 3 runs (112 to 153 atoms): 32 to 557 s each on 16 vCPUs (AMD EPYC).", "r²SCAN+rVV10 single point on a slab in our DFT code, with a search for lower electronic states, 2 runs (112 to 153 atoms): 96 to 124 s each on 16 vCPUs (AMD EPYC).", "optB88-vdW single point on a slab in our DFT code, with a search for lower electronic states, 2 runs (112 to 153 atoms): 50 to 53 s each on 16 vCPUs (AMD EPYC).", "RPBE single point on a slab in our DFT code, with a search for lower electronic states, 2 runs (112 to 153 atoms): 35 to 43 s each on 16 vCPUs (AMD EPYC).", "searches for saddles and their ends with a learned potential, and not DFT (153 atoms): 25 s on one shared H100.", "rev-vdW-DF2 relaxation of a held top in our DFT code, with the learned potential PET-MAD choosing the steps (153 atoms): 99 s on 16 vCPUs (AMD EPYC).", "rev-vdW-DF2 force constants of an adsorbate by finite differences in our DFT code, 7 runs (153 atoms): 912 to 2,979 s each on 16 vCPUs (AMD EPYC, Intel Xeon)."]}